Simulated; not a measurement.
{"formula": "C10H8O3", "space_group": "P-1", "property": "band gap under pressure", "method": {"name": "r²SCAN+rVV10, from cells of slightly less and more volume with the shape and atoms relaxed, at 0 K", "program": "dft", "known_error": "In our tests of r²SCAN on nine mostly stiff crystals without moments, the gap's dE/d ln V was on average 1.0 eV from the measured one and its dE/dP 7 meV per GPa, though a soft crystal's error per GPa can be many times that."}, "notes": ["Its molecules, chains or layers are only weakly bound to one another, so the modulus, and any slope per GPa, is rough.", "The remaining notes are on the crystal's structure and ground state.", "In a crystal of molecules, the gap in r²SCAN+rVV10 was typically 35 to 45% narrower than by G₀W₀ in our tests."], "structure": {"cell": {"a": 6.722, "b": 7.808, "c": 7.898, "alpha": 92.93, "beta": 109.22, "gamma": 104.33}, "sites": [["C", "2i", 0.0141, 0.2497, 0.0757], ["C", "2i", 0.0542, 0.3697, 0.6574], ["C", "2i", 0.0588, 0.4007, 0.1987], ["C", "2i", 0.1087, 0.534, 0.7805], ["C", "2i", 0.1775, 0.7168, 0.4303], ["C", "2i", 0.2018, 0.8359, 0.0289], ["C", "2i", 0.2531, 0.8951, 0.5451], ["C", "2i", 0.3268, 0.6261, 0.8848], ["C", "2i", 0.3252, 0.6386, 0.4032], ["C", "2i", 0.3731, 0.7745, 0.0087], ["H", "2i", 0.1487, 0.2052, 0.0613], ["H", "2i", 0.1707, 0.8906, 0.6444], ["H", "2i", 0.1793, 0.1204, 0.501], ["H", "2i", 0.237, 0.9483, 0.131], ["H", "2i", 0.4307, 0.928, 0.6186], ["H", "2i", 0.4548, 0.5749, 0.8656], ["H", "2i", 0.501, 0.6947, 0.4659], ["H", "2i", 0.4585, 0.1583, 0.9066], ["O", "2i", 0.1999, 0.3109, 0.6326], ["O", "2i", 0.2, 0.0239, 0.4294], ["O", "2i", 0.2742, 0.4844, 0.2949]], "relaxed_in": "r²SCAN+rVV10", "starting_structure": "a measured one from the Crystallography Open Database"}, "values": {"gap_slope_with_pressure_meV_per_GPa": -154, "gap_slope_with_log_volume_eV": 2.1, "least_direct_gap_slope_with_log_volume_eV": 1.57, "hydrostatic_bulk_modulus_GPa": 13.6}, "ground_state": {"method": "r²SCAN+rVV10", "program": "dft", "energy_above_hull_meV_per_atom": 238, "band_gap_eV": 2.88, "magnetic_order": "none"}, "notes_on_the_results": {"notes": ["With 2% less and more volume (steps of 0.02 in ln V), and the shape and atoms relaxed, the pressure changes by +0.29 and −0.25 GPa, which is a bulk modulus of 13.6 GPa. Each 1% of volume changes a by 0.23%, b by 0.26% and c by 0.42%, and the angles too.", "The r²SCAN+rVV10 gap changes by −42 meV when squeezed and by +42 meV when stretched, so dE/d ln V is 2.10 eV and dE/dP is −154.4 meV per GPa.", "The least direct gap changes by −32 meV when squeezed and by +31 meV when stretched, so its dE/d ln V is 1.57 eV and its dE/dP is −115.9 meV per GPa."]}, "run_times": {"this_property": ["r²SCAN+rVV10 relaxation in a fixed cell, 11 runs (42 atoms, 120 k-points): from 16 s (1 step) to 2.0 min (11 steps) on 16 vCPUs (Intel Xeon), summing to 12 min.", "r²SCAN+rVV10 single point with band energies, 3 runs (42 atoms, 36 k-points): from 11 s (bands at 78 k-points) to 24 s (bands at 84 k-points) on 16 vCPUs (Intel Xeon), summing to 57 s.", "Together these used 3.3 vCPU-hours."]}}